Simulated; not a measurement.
{"formula": "LaMgRh", "space_group": "Pnma", "property": "surface energy and work function", "of": {"face": "(1 0 1)", "termination": "Mg, with Rh at 0.51 Å beneath it as cut"}, "method": {"name": "r²SCAN on a slab", "program": "dft", "known_error": "In our r²SCAN tests, work functions were 0.2 eV too low on average and up to 0.7 (37 faces of 16 crystals), and five elements' mean surface energies within 21% of measurement; compounds' are untested."}, "notes": ["The surface stress is rough: in our test on one face of a metal, it went from 0.8 to 1.9 N/m with the mesh and the thickness.", "The cut isn't flat, but goes round some atoms.", "The cut breaks 15.5 La–Mg (3.37 to 3.44 Å), 10.3 La–La (3.82 to 3.97 Å), 10.3 La–Rh (3.03 to 3.25 Å) and 7.7 Mg–Rh (2.96 to 2.97 Å) bonds per nm², for the two new faces together.", "The slab is bare and stoichiometric. A learned potential (PET-OMat) chose its cut and starting positions, from which r²SCAN relaxed it. A reconstruction may have been missed, and no other thickness was tried."], "values": {"surface_energy_J_per_m2": 0.94, "work_function_eV": 3.04, "tensile_surface_stress_averaged_over_directions_N_per_m": 0.8, "outer_atoms_move_out_from_slab_middle_A": {"Mg": -0.05}}, "structure": {"cell": {"a": 7.669, "b": 4.172, "c": 16.936}, "sites": [["La", "4c", 0.0485, 0.25, 0.2196], ["La", "4c", 0.167, 0.25, 0.4387], ["Mg", "4c", 0.1335, 0.25, 0.6479], ["Mg", "4c", 0.4946, 0.25, 0.5633], ["Rh", "4c", 0.2439, 0.25, 0.0616], ["Rh", "4c", 0.2552, 0.25, 0.8138]], "relaxed_in": "r²SCAN", "starting_structure": "a measured one from the Crystallography Open Database", "slab": {"atoms": 48, "thickness_A": 14.0, "surface_cell": {"a": 4.17, "b": 18.59, "gamma": 90.0}}}, "ground_state": {"method": "r²SCAN", "program": "dft", "energy_above_hull_meV_per_atom": 0, "magnetic_order": "none"}, "run_times": {"this_property": ["The learned potential PET-OMat, first guess at the structure, which DFT may not use (24 atoms): 11 s on 4 vCPUs (AMD EPYC).", "The learned potential PET-OMat, screening and relaxations of candidate slabs, 4 runs: from 49 s (at most 112 atoms, 1 face) to 7.7 min (at most 112 atoms, 14 faces) on 16 vCPUs, summing to 11 min.", "r²SCAN relaxation in a fixed cell, 6 runs (cell with vacuum): from 50 s (24 atoms, 45 k-points, 6 steps) to 6.8 min (96 atoms, 18 k-points, 7 steps) on 16 vCPUs, summing to 14 min.", "r²SCAN single point, 10 runs: from 45 s (24 atoms, 104 k-points, cell with vacuum) to 3.7 min (96 atoms, 26 k-points, cell with vacuum) on 16 vCPUs (Intel Xeon), summing to 17 min.", "Together these used 11 vCPU-hours.", "These runs were for 6 cuts of its faces together."]}}